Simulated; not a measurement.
{"formula": "Cu2Ru3O8", "space_group": "C2/m", "property": "electric field gradients and quadrupole couplings", "method": {"name": "r²SCAN+U (U = 3 eV on Cu)", "program": "dft", "known_error": "In our tests on 74 crystals, none a known magnet or with a U, 83 quadrupole couplings lay typically 10% from the measured ones, but small ones can be far off, and in four salts with nearly degenerate d orbitals Fe's Mössbauer splittings were mostly 1.6 to 3 times too large."}, "notes": ["The gradients are for atoms at rest. Vzz is the tensor's principal value of largest size. A coupling is the size of eQVzz/h, for the isotope's tabulated quadrupole moment Q (Stone, IAEA, INDC(NDS)-0833, 2021). A site's number counts its element's sites in the structure's order.", "The gradients are those of the magnetic state, whose order, uneven filling of the orbitals or slight distortion can give a site a gradient or an asymmetry that the structure's symmetry forbids. Where it makes a site's atoms differ, the largest is given. An NQR line leaves out the hyperfine field of that order, which would split it.", "The remaining notes are on the crystal's structure and ground state.", "r²SCAN+U can choose the wrong magnetic order, or give one to a crystal that really has none.", "Where Cu is beyond divalent, the gap and the moments can be false: r²SCAN with a U gave both to LaCuO₃, whose films are paramagnetic metals (Wang et al., arXiv:2504.07369, 2025)."], "caution": "The crystal's structure or ground state is in some doubt; see the notes after the results.", "structure": {"cell": {"a": 9.902, "b": 5.577, "c": 5.271, "beta": 101.85}, "sites": [["Cu", "4i", 0.2785, 0, 0.9336], ["Ru", "2a", 0, 0, 0], ["Ru", "4h", 0, 0.2805, 0.5], ["O", "4i", 0.096, 0, 0.3721], ["O", "4i", 0.376, 0, 0.6178], ["O", "8j", 0.1177, 0.241, 0.8612]], "relaxed_in": "r²SCAN+U (U = 3 eV on Cu)", "starting_structure": "a calculated one from the Open Quantum Materials Database"}, "values": {"sites": {"Cu": {"Vzz_1e21_V_per_m2": -14.6, "asymmetry": 0.15, "Vzz_axis": "towards a neighbouring O", "isotope": "63Cu", "quadrupole_coupling_size_MHz": 77.9, "highest_NQR_line_MHz": 39.1}, "Ru1": {"Vzz_1e21_V_per_m2": 15.8, "asymmetry": 0.38, "isotope": "101Ru", "quadrupole_coupling_size_MHz": 176, "highest_NQR_line_MHz": 51.3}, "Ru2": {"Vzz_1e21_V_per_m2": 10.4, "asymmetry": 0.16, "isotope": "101Ru", "quadrupole_coupling_size_MHz": 115, "highest_NQR_line_MHz": 34.4}, "O1": {"Vzz_1e21_V_per_m2": -3.82, "asymmetry": 0.1, "isotope": "17O", "quadrupole_coupling_size_MHz": 2.36, "highest_NQR_line_MHz": 0.707}, "O2": {"Vzz_1e21_V_per_m2": -7.89, "asymmetry": 0.47, "isotope": "17O", "quadrupole_coupling_size_MHz": 4.88, "highest_NQR_line_MHz": 1.41}, "O3": {"Vzz_1e21_V_per_m2": -3.74, "asymmetry": 0.33, "isotope": "17O", "quadrupole_coupling_size_MHz": 2.32, "highest_NQR_line_MHz": 0.681}}}, "ground_state": {"method": "r²SCAN+U", "program": "dft", "energy_above_hull_meV_per_atom": 117, "magnetic_order": "antiferromagnetic"}, "notes_on_the_results": {"notes": ["By Löwdin's projections, Cu's d orbitals hold 9.38 electrons, and dxy + dx²−y² − (dxz + dyz)/2 − dz² is −0.49, with z along the axis of Vzz. These counts move charge from anions to cations, so they compare only between sites with like neighbours, and to about 0.03 electron. A positive imbalance makes Vzz more positive, but uneven p orbitals, which aren't counted, often outweigh it.", "The remaining notes are on the crystal's structure and ground state.", "In its magnetic order, a distortion strains the crystal by up to 1.5% and shifts atoms by up to 0.03 Å, which is averaged out in the structure that is given.", "The electrons with a U may settle in several states, and this is the lowest that a search found in this cell.", "The crystal has moments on Ru, which has no U, and in our tests on such compounds so narrow a gap in r²SCAN+U was typically a seventh of HSE06's.", "The ground state leaves out spin–orbit coupling, which is strong on Ru, and can change or remove the moments, and with them the order and any gap."]}, "run_times": {"this_property": ["r²SCAN+U single point with electric field gradients (26 atoms, 384 k-points, spin-polarised): 3.5 min on 16 vCPUs (AMD EPYC).", "r²SCAN+U single point (26 atoms, 384 k-points, spin-polarised): 3.8 min on 16 vCPUs (AMD EPYC).", "Together these used 1.9 vCPU-hours."]}}